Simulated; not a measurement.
{"material": "amorphous Hf₆₃La₃₂Ta₅ oxide", "family": "amorphous high-κ oxides", "design": {"base": "Hf", "second": "Ta", "second_percent": 5, "third": "La", "third_percent": 32, "fourth": null, "fourth_percent": 0, "nitrogen": 0}, "nominal_atomic_percent": {"Hf": 21.99, "La": 11.17, "O": 65.1, "Ta": 1.75}, "method": "One cell of this glass, which learned potentials quenched from the melt and DFT then relaxed. One cell's values scatter about the glass's. Springs kept the hot anions from pairing. So fast a quench leaves more disorder than a real glass has, and the composition may really crystallise or unmix. VASP then calculated the cells in r²SCAN+rVV10 at one k-point, without spin. A cell counts as relaxed if no force is over 0.15 eV/Å. A learned potential proposes how the ions follow a strain or a field, and directions in which it slides are pinned. That can leave one cell's modulus a fifth too high. The moduli are Voigt's averages, an upper bound. Neighbours are counted within 1.32 times the cation's usual distance to its three nearest anions, and their means are over the cations. The mean bond length averages each kind of bond's median. The formation energy is from the elements' crystals and molecules, whose runs had their own cutoff and k-meshes, with no correction. The electrons' responses are plain r²SCAN's. The spectrum is of independent electrons on a finer mesh, with the empty bands raised by HSE06's shift. Tauc's line is fitted where α is 30,000 to 200,000 per cm, and no gap is given where it ends well below the cells' lowest transitions. The index is at 633 nm, from ε∞ in a finite field, with that spectrum's dispersion.", "check_against_measurements": {"summary": "Against measurements on dense films and bulk glasses of oxides and oxynitrides, this method's mean error, and its root-mean-square error in a change, were: density 1% low and 5% (45 cases); Young's modulus 18% low and 21% (29 cases); index 1% high and 3% (34 cases); dielectric constant κ 3% low and 37% (76 cases); Tauc gap 13% low and 23% (31 cases, and 1 with no value). Over amorphous materials of all sorts, they were 1% high and 2% for 50 bond lengths, and 1% high and 13% for 53 coordination numbers. No formation energy or thermal conductivity was compared.", "properties": {"density": {"bar": "met", "least_change_taken_as_resolved": "12%"}, "Young's modulus": {"bar": "missed, with an error in a change of 21% (23% among films), against a bar of 11% and 64% for predicting no change", "least_change_taken_as_resolved": "26%"}, "refractive index": {"bar": "missed, with an error in a change of 4.1% among films, against a bar of 3.5% and 19% for predicting no change", "least_change_taken_as_resolved": "7%"}, "dielectric constant κ": {"bar": "missed, with an error in a change of 37% (45% among films), against a bar of 15% and 90% for predicting no change", "least_change_taken_as_resolved": "57%"}, "Tauc gap": {"bar": "missed, with an error in a change of 23%, against a bar of 9% and 39% for predicting no change", "least_change_taken_as_resolved": "26%"}, "mean bond length": {"bar": "missed, with an error in a change of 2.7% among films, against a bar of 2% and 22% for predicting no change", "least_change_taken_as_resolved": "4%"}, "mean coordination number": {"bar": "missed, with an error in a change of 13% (15% among films), against a bar of 10% and 69% for predicting no change", "least_change_taken_as_resolved": "17%"}}}, "known_limit": "In the comparison with measurements, five of nine films with much La or Zr had a calculated κ of 1.6 to 1.8 times the measured one, though two of LaLuO₃ had a third too little. So a rise in κ that comes from adding either may not be real.", "atoms_in_the_cell": {"Hf": 22, "La": 12, "O": 67, "Ta": 2}, "density_g_per_cm3": 8.311, "youngs_modulus_gpa": 119.126, "mean_coordination": 6.611, "mean_bond_length_angstrom": 2.252, "formation_energy_ev_per_atom": -3.73, "static_dielectric_constant": 21.617, "refractive_index": 2.089, "tauc_gap_ev": 5.274, "bulk_modulus_gpa": 120.266, "shear_modulus_gpa": 44.619, "electronic_dielectric_constant": 4.235, "hse06_gap_between_levels_at_gamma_ev": 4.998, "failures": [], "structure_from_the_learned_potential": {"cubic_cell_side_angstrom": 11.256, "positions_angstrom": {"Hf": [[4.971, 7.454, 11.109], [3.66, 10.075, 5.556], [7.034, 1.426, 7.492], [6.111, 4.148, 2.093], [3.471, 3.053, 3.221], [8.314, 4.427, 10.914], [2.197, 5.405, 1.351], [10.744, 6.426, 10.412], [8.302, 8.63, 10.041], [3.662, 10.899, 2.088], [2.218, 5.451, 9.294], [1.672, 8.333, 3.817], [7.079, 9.129, 6.242], [9.318, 2.715, 5.647], [4.525, 6.584, 3.734], [10.183, 7.225, 2.048], [9.53, 0.797, 0.224], [8.002, 6.433, 4.38], [6.127, 4.141, 5.592], [10.756, 3.139, 8.361], [0.898, 8.172, 7.718], [0.487, 0.172, 8.329]], "La": [[1.215, 9.27, 0.222], [3.775, 10.392, 8.992], [6.206, 1.147, 11.092], [8.474, 6.06, 7.774], [6.672, 9.072, 2.457], [10.02, 9.753, 5.043], [1.036, 1.181, 4.709], [3.205, 2.587, 7.392], [6.807, 0.899, 3.556], [1.607, 1.906, 11.199], [0.744, 5.279, 5.102], [4.361, 6.95, 7.051]], "O": [[1.214, 9.783, 9.226], [4.792, 10.648, 3.943], [3.675, 8.75, 10.587], [7.728, 10.027, 4.398], [2.385, 6.464, 3.257], [10.577, 2.586, 1.159], [0.792, 7.012, 1.093], [1.046, 4.93, 10.889], [8.273, 2.402, 10.787], [5.331, 2.981, 4.051], [3.034, 0.094, 0.23], [5.471, 6.632, 9.342], [6.22, 7.757, 4.56], [10.818, 1.449, 9.601], [1.748, 10.175, 4.677], [5.567, 2.867, 7.071], [8.152, 3.869, 1.968], [4.173, 4.91, 2.405], [3.538, 8.085, 4.799], [8.473, 6.476, 10.158], [5.009, 7.445, 1.907], [2.582, 9.258, 2.198], [9.932, 5.899, 3.651], [7.085, 4.254, 9.156], [11.086, 9.955, 7.082], [0.436, 1.735, 6.977], [11.031, 8.736, 3.041], [5.78, 0.634, 8.851], [0.61, 7.691, 5.514], [6.374, 5.379, 3.685], [7.631, 8.424, 8.154], [10.495, 4.225, 6.659], [8.889, 2.303, 7.652], [1.291, 7.23, 9.681], [3.193, 0.613, 6.246], [3.957, 4.805, 8.346], [0.104, 0.057, 0.619], [8.207, 4.537, 5.331], [5.523, 10.831, 1.414], [7.599, 10.948, 6.829], [4.302, 5.276, 5.316], [6.312, 4.993, 0.252], [2.746, 9.012, 7.269], [0.632, 4.724, 2.51], [8.719, 10.597, 10.331], [9.986, 8.163, 0.117], [2.755, 1.199, 2.969], [1.433, 3.682, 8.66], [7.384, 2.134, 5.468], [2.509, 3.382, 1.443], [5.454, 2.336, 1.719], [5.187, 9.394, 6.784], [1.906, 6.283, 7.399], [8.184, 0.519, 1.68], [10.363, 7.348, 8.536], [8.663, 7.726, 5.766], [3.61, 5.721, 10.936], [8.259, 7.447, 2.59], [10.511, 3.218, 4.053], [4.637, 2.977, 10.204], [2.284, 0.957, 8.899], [6.467, 5.88, 6.63], [2.247, 3.268, 4.79], [9.816, 5.417, 0.873], [9.937, 0.866, 4.951], [9.941, 4.562, 9.542], [6.686, 8.57, 11.168]], "Ta": [[10.192, 3.958, 2.324], [5.332, 4.622, 9.721]]}}, "structure_relaxed_by_dft": {"cubic_cell_side_angstrom": 11.198, "positions_angstrom": {"Hf": [[5.007, 7.469, 10.988], [3.749, 10.068, 5.537], [6.879, 1.513, 7.444], [6.084, 3.974, 2.221], [3.461, 2.975, 3.209], [8.223, 4.409, 10.712], [2.192, 5.395, 1.349], [10.666, 6.398, 10.382], [8.422, 8.575, 9.862], [3.751, 10.897, 2.066], [2.163, 5.391, 9.241], [1.776, 8.374, 3.827], [7.011, 9.064, 6.123], [9.251, 2.82, 5.647], [4.556, 6.597, 3.653], [10.308, 6.964, 2.128], [9.542, 0.734, 0.245], [7.965, 6.448, 4.347], [6.066, 4.21, 5.588], [10.676, 3.121, 8.318], [0.874, 8.17, 7.668], [0.348, 0.159, 8.3]], "La": [[1.246, 9.222, 0.225], [3.756, 10.463, 8.901], [6.164, 1.18, 11.126], [8.434, 6.061, 7.67], [6.878, 9.048, 2.22], [10.057, 9.547, 4.942], [0.801, 1.222, 4.463], [3.084, 2.599, 7.21], [7.102, 0.786, 3.833], [1.665, 1.932, 11.114], [0.785, 5.29, 5.12], [4.261, 6.93, 7.042]], "O": [[1.113, 9.74, 9.17], [4.85, 10.66, 3.913], [3.649, 8.669, 10.4], [7.868, 9.843, 4.286], [2.397, 6.5, 3.19], [10.593, 2.471, 1.325], [0.83, 6.97, 0.922], [1.03, 4.842, 10.84], [8.296, 2.392, 10.893], [5.327, 3.022, 4.052], [3.08, 0.137, 0.187], [5.489, 6.488, 9.305], [6.238, 7.79, 4.454], [10.743, 1.498, 9.616], [1.814, 10.236, 4.722], [5.451, 2.935, 7.069], [8.112, 3.571, 2.479], [4.164, 4.851, 2.381], [3.592, 8.069, 4.779], [8.369, 6.405, 10.061], [5.057, 7.422, 1.827], [2.652, 9.27, 2.195], [9.908, 5.934, 3.882], [6.957, 4.1, 9.069], [10.938, 9.903, 7.013], [0.29, 1.689, 6.838], [11.108, 8.615, 2.969], [5.876, 0.627, 8.917], [0.634, 7.728, 5.488], [6.34, 5.378, 3.663], [7.619, 8.518, 8.02], [10.419, 4.292, 6.678], [8.817, 2.256, 7.609], [1.234, 7.16, 9.561], [3.707, 0.499, 6.61], [3.884, 4.761, 8.29], [0.179, 0.056, 0.672], [8.165, 4.637, 5.42], [5.513, 10.629, 1.231], [7.082, 11.081, 6.376], [4.238, 5.295, 5.266], [6.302, 4.711, 0.315], [2.684, 8.977, 7.23], [0.401, 5.052, 2.449], [8.972, 10.497, 10.146], [9.908, 8.022, 0.202], [2.661, 1.161, 2.938], [1.396, 3.629, 8.599], [7.303, 2.364, 5.487], [2.254, 3.41, 1.635], [5.138, 2.238, 1.782], [5.144, 9.178, 6.77], [1.805, 6.21, 7.321], [8.172, 0.272, 1.632], [10.177, 7.519, 8.634], [8.664, 7.716, 5.752], [3.593, 5.663, 10.875], [8.342, 7.318, 2.531], [10.623, 3.288, 4.136], [4.405, 2.91, 10.18], [2.136, 0.966, 8.772], [6.407, 6.004, 6.563], [2.242, 3.134, 4.833], [9.593, 5.239, 0.905], [9.603, 0.964, 4.725], [9.892, 4.568, 9.444], [6.742, 8.529, 10.969]], "Ta": [[10.066, 3.861, 2.375], [5.207, 4.525, 9.707]]}}, "run_times": ["melt and quench on the learned potential PET-MAD-S 1.6 (with VASP's single points, to correct its pressure), 6 runs (97 to 103 atoms): 9,185 to 15,429 s each on 4 vCPUs (AMD EPYC).", "r²SCAN+rVV10 relaxation in VASP, 6 runs (97 to 103 atoms): 393 to 2,112 s each on 16 vCPUs (AMD EPYC, Intel Xeon).", "r²SCAN response to a field in VASP, 4 runs (97 to 103 atoms): 3,181 to 3,769 s each on 16 vCPUs (AMD EPYC).", "r²SCAN+rVV10 force constants in VASP, 4 runs (97 to 103 atoms): 990 to 1,818 s each on 16 vCPUs (AMD EPYC, Intel Xeon).", "r²SCAN+rVV10 elastic constants in VASP, 6 runs (97 to 103 atoms): 1,315 to 5,010 s each on 16 vCPUs (AMD EPYC, Intel Xeon).", "HSE06 levels in VASP, 4 runs (97 to 103 atoms): 567 to 866 s each on 16 vCPUs (AMD EPYC).", "r²SCAN optical spectrum in VASP, 4 runs (97 to 103 atoms): 940 to 1,742 s each on 16 vCPUs (AMD EPYC, Intel Xeon)."]}